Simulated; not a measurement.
{"property": "adsorption energy", "adsorbate": "SiCl4", "adsorbate_name": "silicon tetrachloride", "adsorbate_formula": "Cl4Si", "surface": "bare TiC(100)", "series": ["Adsorption of the chlorosilanes on bare TiC(100), changing the number of Cl", "Adsorption of the compounds MCl4 on bare TiC(100), changing the central atom M", "Adsorption of SiCl4 on the bare (100) faces of cubic nitrides and carbides, changing the compound"], "definition": "The energy of the slab with one adsorbate, less those of the relaxed clean slab and the free adsorbate, so that a negative one means binding. It has no zero-point, thermal or spin–orbit term.", "method": "Plane-wave PAW DFT, with a dipole correction and Gaussian smearing of 0.2 eV, extrapolated to none. r²SCAN+rVV10 relaxed the slabs at a cutoff of 570 eV with a shifted 2×2 mesh, and their energies are single points with a Γ-centred 3×3 mesh. rev-vdW-DF2 and vdW-DF2 each relaxed the lowest structure and its references again, with no search of its own (so a looser form may be lower in it) and with the slab scaled to its own lattice, at 510 eV (570 for vdW-DF2). The free adsorbate is in a box, at Γ with 0.01 eV of smearing. The DFT code's cutoffs are the middle of a smooth edge, and its single points have its search for lower electronic states. The slab's runs have no spin.", "slab": "The slab was cut from the bulk crystal, with 4 atomic layers. The lowest 2 are held at the bulk's places. Its cell has 52 Ti and 52 C, and one adsorbate on one side, which is 0.82 per nm².", "search": "The learned potential PET-MAD with D3 and another learned potential proposed poses from 208 starts and 48 further moves. DFT took a few steps in 4 trials, and went on to relax 1. The search was for the whole molecule, and didn't look for its reactions, whose products may lie much lower. Starts were put in contact, so a barrier may lie between the gas and a structure here.", "known_errors": "Against 5 measured energies of small molecules on RuO₂, IrO₂ and TiN, r²SCAN+rVV10 failed our check. It missed them by 0.47 eV on average (41% of their mean), mostly binding too strongly. The other methods' errors in the energies were 31% in rev-vdW-DF2, 17% in vdW-DF2 and 36% in RPBE. None of those adsorbates had Cl or Si. Against the RPA on its own structures, on Cu, Ru, Mo and TiN, r²SCAN+rVV10 bound molecules more strongly by 0.42 eV on average (44%, in 38 cases), and atoms and radicals by 0.45 eV (12%, in 17). rev-vdW-DF2 did so by 21% and 13%. In 70 random cases, two searches that were at least as thorough as this one differed by over 0.05 eV in five (by up to 1.2 eV, or about 50%), and in a sixth only one of them found a minimum with the molecule whole. So a lower structure is missed in a few per cent or more. In 25 cases, 1.3 to 2 times the area moved the energy by 0.02 eV on average (1%), and 0.19 at most. On ten metallic faces two more held layers moved CO's and O's energies by 0.06 eV on average (2%), and by 0.13 at most.", "adsorption_energy_eV": {"r²SCAN+rVV10": -1.64, "rev-vdW-DF2": -1.51, "vdW-DF2": -0.91}, "agreement": "The 3 functionals agree on the sign. They span 0.73 eV, or 45% of r²SCAN+rVV10's value.", "log10_of_the_desorption_rate_per_s": {"about": "Only an estimate, which takes the binding energy for the barrier. Its prefactor of 1e16 per second is assumed, and could be off by two or three powers of ten. Each 0.1 eV of error in the energy is about another, and r²SCAN+rVV10 mostly binds too strongly, so the true rate is probably higher, and may lie outside the range. A reaction may come first.", "150 °C": {"r²SCAN+rVV10": -4, "range_over_the_functionals": [-4, 5]}, "300 °C": {"r²SCAN+rVV10": 2, "range_over_the_functionals": [2, 8]}}, "in_r²SCAN+rVV10": {"geometry": {"about": "A bond here is a distance within 0.4 Å of the sum of two covalent radii, or 0.3 Å with H.", "binding": "Its Si is bonded to 1 C of the surface; 4 of its Cl are each bonded to 1 Ti of the surface.", "bonds_to_the_surface": {"adsorbate Si (which had bonds to 4 Cl) to surface C (which had bonds to 5 Ti)": {"ang": [1.83], "bond_index_ICOBI": [0.9]}, "adsorbate Cl (which had bonds to 1 Si) to surface Ti (which had 5 C among its neighbours)": {"ang": [2.61, 2.61, 2.61, 2.61], "bond_index_ICOBI": [0.27, 0.27, 0.27, 0.27]}}, "height_of_its_lowest_Si_over_the_outermost_C_and_Ti_ang": 2.06, "its_most_changed_bonds_free_and_adsorbed_ang": {"Si–Cl": [[2.022, 2.209], [2.022, 2.208], [2.022, 2.208], [2.022, 2.208]]}, "largest_move_in_the_slab_but_for_H_ang": {"C": 0.18}, "shortest_distance_to_its_periodic_images_ang": 6.88}, "parts_of_the_energy_eV": {"straining_the_slab": 0.39, "straining_the_adsorbate": 4.13, "joining_the_two_in_those_shapes": -6.16}, "rVV10's_term_within_the_whole_eV": -0.62, "bader_charges_e": {"net_on_the_adsorbate's_atoms": -0.1, "at_its_closest_bonds_before_and_after": {"adsorbate Si (which had bonds to 4 Cl)": [3.03, 2.85], "surface C (which had bonds to 5 Ti)": [-1.74, -2.23], "adsorbate Cl (which had bonds to 1 Si)": [-0.76, -0.74], "surface Ti (which had 5 C among its neighbours)": [1.78, 1.81]}}, "dipole_of_the_free_adsorbate_debye": 0.0, "work_function_clean_and_covered_eV": [4.51, 5.04], "d_band_centre_of_the_clean_site_from_the_fermi_level_eV": {"Ti": 1.78}, "vibrations": {"about": "Harmonic and unscaled. The slab is fixed but for atoms bonded to the adsorbate (unless 6.5 or more times as heavy as their partner), so some modes are partly the slab's. The zero-point change is with all of it fixed. The adsorbed list has only modes with over 12% of their kinetic energy on the adsorbate, so it may lack the Si–C stretching against the surface, in which mostly the slab's lighter atom moves. Modes against the surface are rough, and those under 100 cm⁻¹ aren't listed.", "free_per_cm": [614, 611, 611, 416, 218, 218, 218, 145, 145], "adsorbed_per_cm": [789, 424, 424, 401, 344, 293, 278, 272, 272, 272, 245, 235, 235, 227, 170, 169, 150, 101], "change_of_zero_point_energy_on_adsorption_eV": 0.02}, "structure": {"about": "In Å, from the slab's nearest atom, with z along the outward normal.", "cell_ang": [[11.016, 0.0, 0.0], [0.0, 11.016, 0.0], [0.0, 0.0, 28.0]], "adsorbate": ["Si 0.00 0.00 1.83", "Cl -2.09 -0.42 2.40", "Cl 2.09 0.41 2.40", "Cl -0.41 2.09 2.40", "Cl 0.41 -2.10 2.40"], "nearest_atoms_of_the_slab": ["C 0.00 0.00 0.00", "Ti 0.44 -2.19 -0.21", "Ti 2.19 0.44 -0.21", "Ti -2.18 -0.44 -0.21", "Ti -0.44 2.18 -0.21", "C 0.85 -4.25 -0.19", "C 4.25 0.85 -0.19", "C -4.25 -0.85 -0.19", "C -0.85 4.25 -0.19", "C -1.72 -2.57 -0.22", "C 2.57 -1.72 -0.22", "C 1.72 2.57 -0.22", "C -2.57 1.72 -0.22"]}}, "as_the_other_functionals_relaxed_it": {"rev-vdW-DF2": {"lattice_longer_by_percent": 0.0, "bond_from_its_Si_to_C_ang": 1.84}, "vdW-DF2": {"lattice_longer_by_percent": 2.0, "bond_from_its_Si_to_C_ang": 1.84}}, "orbital_levels_from_the_vacuum_eV": {"about": "An empty level within 1.2 eV of the vacuum is left out.", "r²SCAN+rVV10": {"free_adsorbate": {"highest_filled": -8.47, "lowest_empty": -1.39}}}, "runs_below": "They are those on the slab with its adsorbate, and any that ran out of memory. The references' had like inputs, and are left out with their warnings. The first steps were stopped after six on purpose, which the DFT code can call a failure.", "run_times": ["relaxations with a learned potential, and not DFT (109 atoms): 20 s on one shared H100.", "search for poses with the learned potential PET-MAD-S 1.6.0 and D3 (109 atoms): 572 s on 16 vCPUs (Intel Xeon).", "r²SCAN+rVV10 first steps from several poses in the DFT code (109 atoms): 1,118 s on 8 vCPUs (AMD EPYC).", "r²SCAN+rVV10 forces at displaced structures, for vibrations, in the DFT code (109 atoms): 4,294 s on 8 vCPUs (AMD EPYC).", "r²SCAN+rVV10 single point (109 atoms): 470 s on 16 vCPUs (AMD EPYC).", "rev-vdW-DF2 relaxation (109 atoms): 165 s on 8 vCPUs (AMD EPYC).", "rev-vdW-DF2 single point (109 atoms): 44 s on 16 vCPUs (AMD EPYC).", "vdW-DF2 relaxation (109 atoms): 275 s on 8 vCPUs (AMD EPYC).", "vdW-DF2 single point (109 atoms): 119 s on 16 vCPUs (AMD EPYC).", "run in the DFT code that needed more memory: 390 s on 8 vCPUs (AMD EPYC)."]}